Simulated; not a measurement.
{"formula": "Bi2Se2S", "space_group": "R3m", "property": "point defect", "of": {"defect": "Bi vacancy", "site": ["Bi", "3a", 0, 0, 0.1981]}, "method": {"name": "HSE06 supercell at one k-point, with the atoms held where r²SCAN+rVV10 left them after a search in PBEsol, and corrected for its size", "program": "VASP 6.6.1, with our DFT code for the band gap and the permittivities, our DFT code for the step to the valence-band top, and pydefect 0.10.1 for the correction", "known_error": "This sort of defect wasn't checked systematically, but donors' levels deeper than 0.1 eV were 0.3 eV from measured ones on average, and anion vacancies' 0.5 eV. Any check of this hybrid's levels against measurement, here or in the notes, used r²SCAN's step from the supercell's highest filled level to the valence-band top. None was repeated with the hybrid's own step, which is used here. That step is calculated in our DFT code, and is taken to be the same in VASP."}, "notes": ["Charges from +3 to −3 were calculated, in a supercell of 50 atoms whose images lie 10.9 Å apart. There, at one mean-value k-point, away from Γ, VASP relaxed 33 defect structures with PBEsol, and then, with r²SCAN+rVV10, the best at each charge that the defect held. A relaxation stops, often at its first step in the second functional, once it is predicted to gain under 4 meV more in the first or 8 meV in the second, and that gain is counted. One that runs out of steps may have up to 50 meV left. The size correction (after Kumagai and Oba) uses a static permittivity of 13 to 83 by axis. Of two sites it is on the one that is lowest at a charge of −3, by 0.03 eV in PBEsol. Its other charges were started only there, and on another site its levels may differ.", "At a charge of −1 or above, the vacancy's holes can bond the anions around it in many ways. So further starting structures brought those anions together, or moved one towards the empty site. The most promising new structures, if any, were also relaxed in r²SCAN+rVV10, and count where it finds them clearly lower. A still lower one isn't ruled out.", "Only the nearest neighbours are listed, so longer bonds may be left out.", "The remaining notes are on the crystal's structure and ground state.", "The ground state's two gaps alone don't show whether spin–orbit coupling has inverted the bands.", "Without spin–orbit coupling, the gap in r²SCAN+rVV10 of a compound of Pb, Bi or Po can be far wider than the real one, as it is in PbTe and Bi₂Te₃.", "With spin–orbit coupling a gap in r²SCAN+rVV10 is usually too narrow, unless the bands are inverted, so it needn't be nearer the real one than the gap without."], "structure": {"cell": {"a": 4.104, "c": 28.899}, "sites": [["Bi", "3a", 0, 0, 0], ["Bi", "3a", 0, 0, 0.1981], ["Se", "3a", 0, 0, 0.3876], ["Se", "3a", 0, 0, 0.5985], ["S", "3a", 0, 0, 0.8168]], "relaxed_in": "r²SCAN+rVV10", "starting_structure": "a calculated one from the Open Quantum Materials Database"}, "values": {"host_band_gap_eV": 1.11, "stable_charges": [1, -3], "further_charges_may_be_stable": true, "transition_levels": [{"charges": "+1/-3", "above_valence_band_eV": 0.6, "below_conduction_band_eV": 0.5}]}, "ground_state": {"method": "r²SCAN+rVV10", "program": "our DFT code", "energy_above_hull_meV_per_atom": 23, "magnetic_order": "none"}, "notes_on_the_results": {"notes": ["VASP then ran HSE06 on four of the defect's structures and on the perfect cell, with the atoms held. Those are the states that were stable in r²SCAN or might become so, and the hybrid hasn't tested any other charge. The valence-band top is the perfect cell's highest level, moved by HSE06's own step from its k-point to the true top, and the gap of 1.1 eV is HSE06's by our DFT code. These values leave out spin–orbit coupling, which narrows the ground state's gap by 0.65 eV. The step from the perfect cell's highest filled level to the valence-band top is 0.24 eV, by two HSE06 runs in our DFT code on r²SCAN+rVV10's structures: the perfect supercell at its one k-point, and the crystal's own cell on a k-mesh. Having only one k-point shifts that level, usually downwards through the exact exchange, and counting the step from it cancels that error.", "A hybrid can put a charge's structures and spins in another order than r²SCAN+rVV10 does, and tends to favour bonds between anions. So any other one that r²SCAN+rVV10 had relaxed was to be repeated too, if by r²SCAN+rVV10's differences of energy it would come within 0.2 eV of being stable in HSE06, within 0.5 eV at a charge that HSE06 hadn't yet run, or within 0.8 eV where it has more such bonds than r²SCAN+rVV10's choice. That added one run, at a charge of 0, but that changes none of the stable states. Two further states at a charge of +3 and +2 were left out, since r²SCAN+rVV10 holds their carriers only loosely. One of them may be stable all the same.", "As the Fermi level rises through the gap, the defect's charge goes from +1 to −3. (+1/−3) lies 0.60 eV above the valence-band top and 0.50 eV below the conduction-band bottom. It takes more than one electron at once (negative U), and there the charge 0 lies 0.50 eV higher by a hydrogen-like estimate, −1 lies 0.69 eV higher and −2 lies 0.57 eV higher by a hydrogen-like estimate.", "Counting from the valence-band top, the study from r²SCAN+rVV10's energies, in the same gap, has (+1/−3) at 0.51 eV.", "At a charge of −3, its 3 nearest S (at first 2.75 Å away) move about 0.15 Å outwards, and its 3 nearest Se (at first 3.06 Å away) move by under 0.05 Å on average. At a charge of +1, one S atom nearby moves 2.7 Å, into the empty site, and then has 2 S at 2.07 Å.", "The remaining notes are on the crystal's structure and ground state.", "The crystal lies 23 meV per atom above another structure of this formula, one built by analogy with a form of Bi₂Te₂S, in space group R-3m."]}, "run_times": {"this_property": ["Our DFT code, r²SCAN single point, 2 runs (5 atoms): 7 s (100 k-points) and 9 s (338 k-points) on 4 vCPUs (AMD EPYC).", "Our DFT code, r²SCAN single point with band energies, 2 runs (5 atoms, 200 k-points): 10 s (bands at 7 k-points) and 19 s (bands at 104 k-points) on 4 vCPUs (AMD EPYC).", "Our DFT code, HSE06 single point with band energies (5 atoms, 121 k-points, bands at 5 k-points): 90 s on 16 vCPUs (AMD EPYC).", "Our DFT code, r²SCAN single point with band energies (5 atoms, 144 k-points, bands at 4 k-points): 7 s on 4 vCPUs (AMD EPYC).", "Our DFT code, r²SCAN DFPT Γ-point phonons, permittivity and Born charges with their ground state (5 atoms, 200 k-points, 675-point k-mesh for the density and further k-points of its own for the field's response): 69 s on 16 vCPUs (AMD EPYC).", "pydefect, finite-size charge corrections, 42 runs: 2 to 3 s each on 4 vCPUs, summing to 1.8 min.", "Our DFT code, HSE06 single point of the perfect supercell for the step to the valence-band top (50 atoms, 1 k-point): 14 s on 16 vCPUs (Intel Xeon).", "Our DFT code, HSE06 single point with band edges for the step to the valence-band top (5 atoms, 147 k-points): 9 s on 16 vCPUs (Intel Xeon).", "Its runs, timed or not, include those on the perfect crystal, and the semilocal search for the defect's structures."]}}